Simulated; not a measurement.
{"formula": "YMgPtCu", "space_group": "F-43m", "property": "Bader charges", "method": {"name": "r²SCAN, with Bader's analysis of the density", "program": "our DFT code", "known_error": "In our tests on over 100 crystals, our DFT code's and VASP's mean charges of an element differed by 0.01 e in the median, and by about 0.3 e at most, in perchlorates, where our DFT code's match a calculation with all the electrons."}, "notes": ["A Bader charge is not an oxidation state: in a salt it's usually smaller, and in an alloy it also counts how the atoms share the space.", "Our own script averages the atoms' charges, and gives any maximum of the density on a bond between two like atoms of a non-metal or metalloid to those atoms.", "Electrons between the atoms, as in an electride, count as an atom's unless the density has a maximum there.", "The values leave out spin–orbit coupling."], "values": {"mean_charges_e": {"Y": 1.68, "Mg": 1.55, "Pt": -2.29, "Cu": -0.95}, "mean_basin_volumes_Å3": {"Y": 14.3, "Mg": 6.2, "Pt": 32.0, "Cu": 21.2}}, "structure": {"cell": {"a": 6.658}, "sites": [["Y", "4a", 0, 0, 0], ["Mg", "4b", 0.5, 0.5, 0.5], ["Pt", "4c", 0.25, 0.25, 0.25], ["Cu", "4d", 0.75, 0.75, 0.75]], "relaxed_in": "r²SCAN", "starting_structure": "a calculated one from the Alexandria database"}, "ground_state": {"method": "r²SCAN", "program": "our DFT code", "energy_above_hull_meV_per_atom": 116, "magnetic_order": "none"}, "run_times": {"this_property": ["Our DFT code, r²SCAN single point with Bader charges (4 atoms, 14×14×14 k-mesh): 21 s on 4 vCPUs (Intel Xeon)."]}}